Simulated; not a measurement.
{"formula": "Co3In2Ge2", "space_group": "C2/m", "property": "electric field gradients and quadrupole couplings", "method": {"name": "r²SCAN", "program": "dft", "known_error": "In our tests on 74 crystals, none a known magnet or with a U, 83 quadrupole couplings lay typically 10% from the measured ones, but small ones can be far off, and in four salts with nearly degenerate d orbitals Fe's Mössbauer splittings were mostly 1.6 to 3 times too large."}, "notes": ["The gradients are for atoms at rest. Vzz is the tensor's principal value of largest size. A coupling is the size of eQVzz/h, for the isotope's tabulated quadrupole moment Q (Stone, IAEA, INDC(NDS)-0833, 2021). A site's number counts its element's sites in the structure's order.", "Spin–orbit coupling is left out, which can move the gradients at and beside In. In our tests it moved some heavy elements' by next to nothing, and Bi's in Bi₂Se₃ by over half.", "The gradients are those of the magnetic state, whose order, uneven filling of the orbitals or slight distortion can give a site a gradient or an asymmetry that the structure's symmetry forbids. Where it makes a site's atoms differ, the largest is given. An NQR line leaves out the hyperfine field of that order, which would split it.", "The remaining notes are on the crystal's structure and ground state.", "r²SCAN puts the magnetic metals Cr, Fe and Co too low in energy beside many of their compounds, so one that has been made can seem unstable, most of all where that element is among its competing phases.", "r²SCAN can give a metal moments that are too large, or that the real one lacks, and can choose the wrong order."], "caution": "Some of these results are doubtful; see the notes after them.", "values": {"sites": {"Co1": {"Vzz_1e21_V_per_m2": 4.12, "asymmetry": 0.75, "isotope": "59Co", "quadrupole_coupling_size_MHz": 41.8, "highest_NQR_line_MHz": 8.42}, "Co2": {"Vzz_1e21_V_per_m2": -3.75, "asymmetry": 0.71, "isotope": "59Co", "quadrupole_coupling_size_MHz": 38.1, "highest_NQR_line_MHz": 7.74}, "In": {"Vzz_1e21_V_per_m2": 10.7, "asymmetry": 0.87, "Vzz_axis": "along b", "isotope": "115In", "quadrupole_coupling_size_MHz": 200, "highest_NQR_line_MHz": 31.2}, "Ge": {"Vzz_1e21_V_per_m2": 18.0, "asymmetry": 0.49, "isotope": "73Ge", "quadrupole_coupling_size_MHz": 85.4, "highest_NQR_line_MHz": 14.0}}}, "structure": {"cell": {"a": 12.294, "b": 3.919, "c": 4.829, "beta": 106.75}, "sites": [["Co", "2a", 0, 0, 0], ["Co", "4i", 0.2207, 0, 0.1433], ["In", "4i", 0.1296, 0, 0.564], ["Ge", "4i", 0.384, 0, 0.9789]], "relaxed_in": "r²SCAN", "starting_structure": "a calculated one from the Alexandria database"}, "ground_state": {"method": "r²SCAN", "program": "dft", "energy_above_hull_meV_per_atom": 140, "magnetic_order": "antiferromagnetic"}, "notes_on_the_results": {"notes": ["By Löwdin's projections, In's p orbital along the axis of Vzz holds 0.61 electrons, and the two across it 0.76 each on average. These counts move charge from anions to cations, so they compare only between sites with like neighbours, and to about 0.03 electron. In our tests an imbalance of under 0.2 electron followed the gradient poorly.", "At Co1, Co2 and Ge, a coarser mesh of k-points may change the gradient by up to a quarter, or by 0.04 × 10²¹ V/m² where it is small.", "Where the asymmetry is near 1, Vzz's sign and axis say little."]}, "run_times": {"this_property": ["r²SCAN single point with electric field gradients, 2 runs (14 atoms, spin-polarised): 1.8 min (420 k-points) and 1.9 min (864 k-points) on 16 vCPUs.", "r²SCAN single point (14 atoms, 480 k-points, spin-polarised): 89 s on 16 vCPUs (AMD EPYC).", "Together these used 83 vCPU-minutes."]}}